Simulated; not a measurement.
{"formula": "Np(BF4)3", "space_group": "P6_3/m", "property": "refractive index and optical absorption", "method": {"name": "r²SCAN by independent particles, moved to HSE06's gap, without excitons, local fields, phonons or spin–orbit coupling", "program": "dft", "known_error": "We have no test on magnets, and in our tests on 54 other crystals with direct gaps over 1.2 eV, it missed the refractive index measured below the gap by 3% on average."}, "notes": ["In a magnet one shift for all transitions is crude, and those within an ion's own shell, which colour many such crystals, are missing. Its magnetic order, with its orbitals, has less symmetry than the given structure, and so adds to any difference between polarisations. Domains, or warmth, would average that part out. With Np, spin–orbit coupling could lower the edge by anything from almost nothing to about 1.2 eV, and no value from this spectrum is corrected for that. If p, d or f levels of Np form a band edge, spin–orbit coupling mixes them, which can brighten a weak or forbidden transition, though not one that parity forbids, and can shrink the spread between polarisations. r²SCAN misplaces the f levels of Np, so the transitions from or to them are unreliable.", "Spin–orbit coupling, which is left out, splits a partly filled f shell, and may change the gap and this spectrum markedly.", "The onsets share the error of HSE06's gap. We have no test on such magnets, and in our tests on four magnetic dioxides of actinides HSE06 missed the measured gap by 0.3 eV on average.", "The remaining notes are on the crystal's structure and ground state.", "A partly filled 5f shell has several states in r²SCAN, and a calculation can end in one that is up to 0.1 eV per atom above the lowest, with another gap and another ranking of the magnetic orders.", "The ground state's moments on neptunium are the spins alone, without the orbital moments that spin–orbit coupling brings. The real moments on neptunium, and their order, may be quite different, or they may vanish.", "r²SCAN puts the filled 5f levels of neptunium too high and the empty ones too low, so the real gap may be much wider than r²SCAN's, as it was by 1.5 to 2 eV in our tests of three dioxides.", "With spin–orbit coupling a gap in r²SCAN is usually too narrow, so it needn't be nearer the real one than the gap without.", "r²SCAN can choose the wrong magnetic order, or give one to a crystal that really has none."], "caution": "The crystal's structure or ground state is in some doubt; see the notes after the results.", "values": {"refractive_index_at_long_wavelengths": 1.39, "electronic_permittivity": 1.95, "refractive_index_at_589_nm": 1.4, "birefringence_at_long_wavelengths": 0.003, "birefringence_at_589_nm": 0.003, "abbe_number": 99, "onset_of_direct_absorption_at_1_per_μm_eV": 4.25, "onset_above_band_gap_eV": 0.0, "onset_of_direct_absorption_at_10_per_μm_eV": 7.53, "direct_absorption_at_589_nm_per_μm": 0, "efficiency_of_an_ideal_solar_cell_0.5_μm_thick_by_direct_absorption_percent": 0.0}, "structure": {"cell": {"a": 9.046, "c": 5.868}, "sites": [["Np", "2c", "1/3", "2/3", 0.25], ["B", "6h", 0.3843, 0.093, 0.25], ["F", "6h", 0.0246, 0.4716, 0.25], ["F", "6h", 0.2146, 0.0132, 0.25], ["F", "12i", 0.2001, 0.743, 0.5554]], "relaxed_in": "r²SCAN", "starting_structure": "a calculated one from the Alexandria database"}, "ground_state": {"method": "r²SCAN", "program": "dft", "energy_above_hull_meV_per_atom": 0, "magnetic_order": "antiferromagnetic"}, "notes_on_the_results": {"notes": ["Every transition is moved up by 2.05 eV, which makes the least direct gap 4.25 eV, as in HSE06. That is also its band gap.", "The transition across r²SCAN's least direct gap is forbidden or nearly so: its Kane energy 2|p|²/m is under 0.01 eV. No transition at that point up to 3.0 eV higher has a mean Kane energy of 1 eV.", "Some polarisation reaches 1 per μm at 4.25 eV, and at 4.43 eV all of them do, a spread of 0.18 eV. By axis, it is first reached at 4.25 eV across c and 4.39 eV along c. In between, the strongest absorption falls back to 0.06 per μm, at 4.35 eV.", "Up to 11 eV, the mean ε₂, smoothed by 0.1 eV, has peaks of 1.1 at 7.7 eV and 0.87 at 8.2 eV.", "The remaining notes are on the crystal's structure and ground state.", "In its magnetic order, a distortion shifts atoms by up to 0.02 Å, which is averaged out in the structure that is given.", "The ground state's band edges weren't searched for again with spin–orbit coupling, so its gap with that may be too wide."]}, "run_times": {"this_property": ["HSE06 single point with band energies, 2 runs (64 atoms, 12 k-points, bands at 3 k-points, spin-polarised): 15 to 18 min each on 32 vCPUs (Intel Xeon).", "PBEsol+U single point, 2 runs (64 atoms, 3 k-points, spin-polarised): 30 to 98 s each on 4 vCPUs (Intel Xeon).", "PBEsol+U single point (64 atoms, 3 k-points, spin-polarised): 77 s on 16 vCPUs (Intel Xeon).", "PBEsol+U search for the lowest filling of the orbitals (64 atoms, 3 k-points, spin-polarised, light settings): 6.0 min on 4 vCPUs (Intel Xeon).", "r²SCAN single point with independent-particle optics, 2 runs (64 atoms, 4×4×4 k-mesh, spin-polarised): 3.0 min (1 k-point for the optics, 136 empty bands) and 3.6 h (230 empty bands, k·p interpolation between the k-points) on 16 vCPUs (Intel Xeon).", "Together these used 76 vCPU-hours."]}}